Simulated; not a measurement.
{"formula": "RbPdPSe4", "space_group": "I4/mcm", "property": "orbital make-up of the electronic states", "method": {"name": "r²SCAN+rVV10, with Löwdin's projections of the states", "program": "our DFT code", "known_error": "In our tests on 61 crystals, our DFT code and VASP agreed within 0.05 eV on a centre and 1 point on a share nine times in ten, but another choice of orbitals often changes a share by 10 to 60% of itself, and typically moves a centre by 0.1 eV, or by 0.3 for an early metal's d and 0.7 for a metal's p."}, "notes": ["Our DFT code projects the states on free atoms' orbitals, made orthogonal by Löwdin's method, and our own script averages over energy, so counts and shares are approximate.", "A shell's centre is the mean energy of the middle 80% of its filled states, over all its element's atoms, and its marks are the means around their 10% and 90% points. Its count includes its share of the bonds, so a formally empty shell has one too.", "Energies are from the valence-band top, and states are counted down to −12 eV, or −17 for Rb 4p, P 3p and Se 4p. A shell may have gaps between its marks, so its centre is a mean and needn't be a level. Weight in a distant band can pull a mark far out, and the centre too.", "The shares of the highest filled and the lowest empty state are means over any states that are degenerate with them. Those within 0.3 eV can differ, since a flatter band nearby can outweigh that state.", "The rest of the states lies in shells that aren't named, such as most elements' outer s, or in no orbital, as between the atoms. Most metals' empty p shells aren't projected on, so their neighbours' counts and shares take in part of that weight.", "These states are calculated without spin–orbit coupling, which would split Rb 4p and Se 4p.", "The remaining notes are on the crystal's structure and ground state.", "The gap in r²SCAN+rVV10 is typically 20 to 30% too narrow, by our tests."], "values": {"filled_shells": {"Rb 4p": {"electrons_per_atom": 6.0, "centre_eV": -10.45, "lower_mark_eV": -10.5, "upper_mark_eV": -10.4}, "Pd 4d": {"electrons_per_atom": 9.0, "centre_eV": -2.07, "lower_mark_eV": -4.3, "upper_mark_eV": -0.5}, "P 3p": {"electrons_per_atom": 2.9, "centre_eV": null, "lower_mark_eV": null, "upper_mark_eV": -3.6}, "Se 4p": {"electrons_per_atom": 4.5, "centre_eV": -2.55, "lower_mark_eV": -5.7, "upper_mark_eV": -0.6}}, "shares_within_0.3_eV_of_the_valence_band_top_percent": {"Se 4p": 66, "Pd 4d": 32, "the rest": 1}, "shares_within_0.3_eV_of_the_conduction_band_bottom_percent": {"Se 4p": 55, "Pd 4d": 32, "P 3p": 2, "the rest": 11}, "shares_of_the_highest_filled_state_percent": {"Se 4p": 70, "Pd 4d": 29, "the rest": 1}, "shares_of_the_lowest_empty_state_percent": {"Se 4p": 54, "Pd 4d": 34, "P 3p": 1, "the rest": 12}}, "structure": {"cell": {"a": 8.287, "c": 13.021}, "sites": [["Rb", "4a", 0, 0, 0.25], ["Pd", "4d", 0, 0.5, 0], ["P", "4b", 0, 0.5, 0.25], ["Se", "16l", 0.1421, 0.6421, 0.1377]], "relaxed_in": "r²SCAN+rVV10", "starting_structure": "a calculated one, made by putting other elements into a structure from the Materials Project or the Crystallography Open Database and relaxing it with the learned potential PET-OMat"}, "ground_state": {"method": "r²SCAN+rVV10", "program": "our DFT code", "energy_above_hull_meV_per_atom": 15, "magnetic_order": "none"}, "notes_on_the_results": {"notes": ["Part of P 3p lies far down, among the s bands, which pull its lower mark down to −13.3 eV, and can pull its centre too, which comes out at −6.75 eV, so neither is given as a value.", "The highest energy at which Rb 4p holds most of the states is −10.36 eV, and the next band begins 1.00 eV above that."]}, "run_times": {"this_property": ["Our DFT code, r²SCAN+rVV10 single point with density of states (14 atoms, 4×4×4 k-mesh, 9×9×9 k-mesh for the density of states): 52 s on 16 vCPUs (Intel Xeon)."]}}